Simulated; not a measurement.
{"material": "amorphous Ge₁₈Se₇₀Te₁₂", "nominal_atomic_percent": {"Ge": 18.0, "Se": 70.0, "Te": 12.0}, "how_its_cells_were_made": "A learned potential (a NEP) cooled 6 melts of about 100 atoms (starting temperature 1200 K) at 0.7 K/ps, under 0.3 GPa, and another, PET-MAD, annealed them. VASP, in r²SCAN+rVV10 without spin, then relaxed each glass's atoms and volume at 0 K. The melts were cooled under a load, which was chosen to bring six trial glasses near their measured densities. So fast a quench leaves more disorder than a real glass has, and the composition may really crystallise or unmix.", "cells": 6, "density": {"method": "The volume that VASP's r²SCAN+rVV10 gave after the learned potential's quench.", "known_error": "It was about 4% under the measured density in 32 chalcogenide glasses and films.", "g_per_cm3": 4.42}, "thermal_conductivity": {"method": "Calculated by the harmonic theory of Allen and Feldman, in r²SCAN+rVV10 without spin, by our plane-wave PAW DFT code. That relaxed each cell's atoms again at its volume, to 0.003 eV/Å, and found its force constants by perturbation theory, at 300 eV and Γ. They were interpolated to 4×4×4 wavevectors, with the long-ranged forces of the Born charges. A mode's diffusivity sums its couplings to the others by the heat flux, and we gave that sum's delta function a Gaussian's standard deviation of 0.35 to 0.36 meV, which is four spacings of the lower half of the modes. The modes have Bose–Einstein statistics, and the structure is frozen at every temperature. Anharmonicity, the long free paths of sound waves, any electrons' heat and a film's interfaces are left out.", "known_error": "It usually reads low, and it failed its check on changes. For about 35 chalcogenide glasses and films at room temperature, it gave a median of about 0.75 of the measured value, and 0.6 to 1.15 for eight in ten. Most bulk selenides read about 0.7, as did Ge₂Sb₂Te₅, the best-measured film, while one laboratory's films and two Te-rich glasses mostly read high. It followed the changes among bulk Ge–Ga–Se glasses, but among like tellurides it did worse than assuming none. Other temperatures are unchecked, and many such glasses soften or crystallise below 600 K.", "numerical_tests": "In tests on about ten chalcogenide cells, another k-point moved the value at 300 K by up to 4%, and the recommended 500 eV by about 1% at most. Leaving out the Born charges' forces lowered it by 2 to 6%. VASP's force constants, with our own sum, gave 7% more in one cell. Twice the atoms moved GeSe₂'s by −1 ± 3%.", "at_300_k_w_per_m_k": 0.126, "its_standard_error_over_the_cells": 0.002, "by_cell_at_300_k_w_per_m_k": {"1": 0.127, "2": 0.125, "3": 0.125, "4": 0.125, "5": 0.12, "6": 0.133}, "thermal_diffusivity_at_300_k_mm2_per_s": 0.1, "by_temperature_w_per_m_k": {"100 K": 0.115, "150 K": 0.121, "200 K": 0.124, "250 K": 0.125, "300 K": 0.126, "400 K": 0.127, "500 K": 0.127, "600 K": 0.127}}, "minimum_thermal_conductivity": {"method": "Cahill and Pohl's formula, for comparison, with the speeds of sound from Voigt's averages of VASP's r²SCAN+rVV10 elastic constants. For those a learned potential proposed how the ions follow a strain.", "known_error": "It reads high. For about 35 chalcogenides, the value at 300 K was a median 1.3 times the measured one, and 1.1 to 2.1 for eight in ten. Such cells' Young's moduli average about 14% under the measured ones, so the speeds are probably a little low.", "longitudinal_and_transverse_speeds_km_per_s": [2.1, 1.15], "at_300_k_w_per_m_k": 0.24, "at_high_temperature_w_per_m_k": 0.25}, "thermodynamics": {"method": "Our harmonic sums over the same r²SCAN+rVV10 modes of our DFT code, at constant volume.", "known_error": "They weren't checked against measurements. They leave out anharmonicity, expansion, the glass transition and the configurational entropy.", "heat_capacity_j_per_g_k": {"100 K": 0.21, "150 K": 0.248, "200 K": 0.267, "250 K": 0.277, "300 K": 0.283, "400 K": 0.29, "500 K": 0.293, "600 K": 0.294}, "vibrational_entropy_at_300_k_j_per_k_and_mole_of_atoms": 42.7, "zero_point_energy_mev_per_atom": 25.9}, "vibrations": {"method": "Our sums over the same harmonic r²SCAN+rVV10 modes and Allen–Feldman diffusivities of our DFT code, with the cells pooled. A participation ratio is 1 where all atoms share a mode's energy equally.", "known_error": "They weren't checked against measurements. In four cells of various glasses, VASP's wavenumbers agreed within about 5 cm⁻¹ (root mean square). So small a cell describes the lowest band poorly, and overstates a localised mode's participation ratio.", "columns": ["per cent of the modes", "their mean diffusivity in mm²/s", "per cent of the conductivity at 300 K", "their mean participation ratio at Γ", "per cent of the infrared intensity at Γ, by the Born charges of every cell"], "by_wavenumber_per_cm": {"0 to 20": [3.5, 0.386, 14.0, 0.38, 0.2], "20 to 40": [10.2, 0.247, 26.4, 0.44, 1.1], "40 to 60": [11.2, 0.18, 21.0, 0.44, 1.8], "60 to 80": [10.7, 0.133, 14.9, 0.43, 2.7], "80 to 100": [10.7, 0.093, 10.3, 0.4, 3.5], "100 to 120": [8.6, 0.059, 5.2, 0.32, 3.9], "120 to 140": [4.7, 0.032, 1.5, 0.2, 3.7], "140 to 160": [1.4, 0.013, 0.2, 0.13, 0.5], "160 to 180": [1.3, 0.008, 0.1, 0.06, 2.7], "180 to 200": [6.2, 0.013, 0.8, 0.11, 4.8], "200 to 220": [4.6, 0.012, 0.6, 0.07, 5.1], "220 to 240": [4.8, 0.007, 0.3, 0.06, 6.4], "240 to 260": [6.2, 0.025, 1.5, 0.13, 26.7], "260 to 280": [7.6, 0.027, 1.9, 0.15, 18.5], "280 to 300": [5.4, 0.019, 0.9, 0.1, 11.8], "300 to 320": [2.9, 0.012, 0.3, 0.08, 6.4], "320 to 340": [0.1, 0.0, 0.0, 0.05, 0.1]}}, "dielectric_response": {"method": "Perturbation theory in r²SCAN+rVV10 by our DFT code, on one shifted k-point, with the ions' part from the harmonic modes at Γ. One soft mode can dominate that part in a cell, so these are medians over every cell.", "known_error": "These weren't checked against measurements, and defect levels in a quenched cell's gap can inflate them. In 99 chalcogenide cells the electronic constant was a median 6% above that of a method in VASP, and the static one 9%. In cells 2, 3 and 4, the program warned that the k-points may be too few for this response.", "electronic_dielectric_constant": 7.78, "static_dielectric_constant": 11.2, "mean_born_charges_e": {"Ge": 2.42, "Se": -0.75, "Te": 0.67}}, "run_times": ["r²SCAN+rVV10 relaxation, perturbation theory with a field and Allen–Feldman sums in our DFT code, 6 runs (100 atoms): 1,014 to 1,304 s each on 16 vCPUs (AMD EPYC)."]}